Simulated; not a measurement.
{"material": "amorphous Si₈₁H₇N₇C₅ at 2.258 g/cm³", "nominal_atomic_percent": {"C": 5.0, "H": 7.0, "N": 7.0, "Si": 81.0}, "how_its_cells_were_made": "Learned potentials (NEPs) cooled 6 melts of about 105 atoms (starting temperature 2300 to 2800 K) at 5.2 to 24 K/ps, at the stated density. Of several coolings of each, the amorphous one of lowest energy was annealed by the learned potential PET-MAD. The amorphous ones were 3 from NEP89 and 3 from the NEP fitted to PBEsol. VASP, in r²SCAN+rVV10 without spin, then relaxed each glass's atoms at 0 K. Springs hindered gas molecules from forming while it was hot. The density is an input. So fast a quench leaves far more dangling bonds than a real film has, and the composition may really crystallise or unmix.", "cell": "Number 3 of 6. One cell's values scatter about the glass's.", "atoms_in_the_cell": {"C": 6, "H": 7, "N": 7, "Si": 85}, "structure": {"method": "A learned potential's quench, last relaxed in r²SCAN+rVV10 by our DFT code.", "cubic_cell_side_angstrom": 12.355, "positions_angstrom": {"C": [[7.72, 1.81, 6.72], [8.47, 5.24, 2.73], [8.58, 6.99, 8.53], [6.24, 3.84, 4.8], [6.48, 4.67, 7.75], [9.39, 4.06, 7.92]], "H": [[8.8, 7.91, 1.93], [2.45, 8.98, 5.89], [0.87, 8.05, 10.97], [10.5, 8.75, 12.15], [6.11, 1.85, 0.47], [0.32, 7.08, 0.45], [12.01, 0.96, 4.64]], "N": [[9.11, 3.3, 4.8], [6.26, 7.51, 2.46], [4.95, 2.25, 7.03], [10.77, 1.89, 6.63], [7.66, 10.13, 5.83], [8.3, 5.83, 5.71], [7.32, 6.04, 0.56]], "Si": [[10.47, 11.0, 9.77], [2.16, 4.64, 1.36], [7.31, 0.89, 5.09], [8.17, 9.05, 4.58], [12.14, 3.0, 6.74], [6.34, 11.23, 5.59], [4.46, 10.23, 6.45], [8.71, 0.16, 10.05], [6.82, 6.65, 11.38], [3.17, 11.01, 8.28], [11.63, 1.27, 1.22], [1.38, 6.04, 6.63], [0.23, 4.72, 5.09], [0.73, 10.71, 11.67], [9.28, 2.75, 6.53], [8.0, 4.49, 1.02], [4.16, 0.72, 3.31], [3.46, 8.22, 0.82], [2.86, 9.57, 2.64], [8.01, 4.62, 4.46], [1.48, 7.37, 9.79], [3.9, 0.34, 9.89], [8.71, 6.06, 10.24], [4.55, 10.64, 4.05], [9.58, 2.14, 11.12], [9.47, 7.14, 5.38], [2.6, 1.63, 11.53], [10.99, 0.49, 5.64], [10.16, 7.64, 7.63], [6.01, 2.27, 3.69], [10.34, 5.33, 2.2], [0.49, 12.2, 2.71], [0.48, 0.73, 11.65], [7.37, 11.11, 11.62], [9.72, 2.3, 3.45], [9.1, 11.33, 0.9], [0.17, 12.05, 9.64], [5.0, 11.59, 11.72], [6.23, 3.75, 9.44], [2.67, 5.36, 10.23], [11.86, 10.25, 3.77], [9.27, 0.14, 4.19], [11.93, 10.81, 6.2], [10.06, 5.18, 12.13], [2.14, 7.69, 5.19], [7.25, 8.49, 8.66], [2.98, 4.95, 7.97], [4.95, 5.16, 10.99], [10.36, 9.94, 7.72], [8.1, 10.43, 7.48], [4.06, 6.84, 4.19], [9.3, 1.38, 1.05], [6.64, 8.93, 10.9], [0.67, 8.11, 3.42], [12.15, 6.52, 8.27], [7.41, 0.45, 8.07], [11.24, 4.31, 8.55], [3.48, 3.1, 6.63], [6.37, 3.16, 6.58], [6.21, 2.99, 1.44], [1.31, 3.58, 3.33], [11.32, 6.47, 4.02], [4.77, 6.71, 1.94], [1.93, 1.32, 3.95], [8.18, 5.46, 7.45], [4.61, 4.78, 5.14], [9.5, 10.46, 3.12], [3.3, 8.83, 9.2], [8.56, 3.75, 9.69], [1.68, 1.63, 6.31], [1.22, 11.94, 7.49], [3.71, 0.42, 0.96], [11.48, 3.64, 10.89], [5.4, 1.61, 8.64], [2.0, 11.22, 1.23], [7.76, 6.84, 2.0], [5.02, 5.81, 7.23], [5.96, 8.43, 3.9], [5.07, 8.17, 7.67], [4.34, 9.34, 11.27], [11.56, 3.27, 2.39], [4.54, 4.6, 0.94], [1.5, 3.78, 11.56], [10.79, 10.21, 11.95], [1.49, 7.01, 1.38]]}}, "density": {"method": "It's an input.", "g_per_cm3": 2.26}, "pressure": {"method": "The static pressure at that density, in r²SCAN+rVV10 by our DFT code.", "known_error": "It was within 1.5 GPa of VASP's in 19 films. It depends on the quench, and isn't a prediction of a deposited film's stress.", "gpa": -1.8}, "thermal_conductivity": {"method": "Calculated by the harmonic theory of Allen and Feldman, in r²SCAN+rVV10 without spin, by our plane-wave PAW DFT code. That relaxed the cell's atoms again at its volume, to 0.003 eV/Å, and found its force constants by perturbation theory, at 500 eV and the k-point (¼, ¼, ¼). They were interpolated to 4×4×4 wavevectors, with the long-ranged forces of the Born charges. A mode's diffusivity sums its couplings to the others by the heat flux, and we gave that sum's delta function a Gaussian's standard deviation of 1.2 meV, which is four spacings of the lower half of the modes. The modes have Bose–Einstein statistics, and the structure is frozen at every temperature. Anharmonicity, the long free paths of sound waves, any electrons' heat and a film's interfaces are left out.", "known_error": "It failed its check, and can read far too low. For 17 films of silicon nitride, silicon and carbon at room temperature, it gave a median 0.7 of the measured value, and 0.4 to 1.0 for eight in ten. It told them apart no better than one constant does. Hydrogenated silicon came out at a third of the measured value, and a bulk diamond-like carbon at under a tenth. Three carbon films read 0.8 to 1.5 at room temperature, and 0.4 to 0.9 at 100 K.", "cautions": ["Some of these results are doubtful; see the notes after them."], "at_300_k_w_per_m_k": 0.675, "along_x_y_and_z_at_300_k_w_per_m_k": [0.673, 0.635, 0.718], "by_temperature_w_per_m_k": {"100 K": 0.396, "150 K": 0.526, "200 K": 0.602, "250 K": 0.647, "300 K": 0.675, "400 K": 0.707, "500 K": 0.723, "600 K": 0.732}, "notes_on_the_results": {"cautions": ["In this cell, halving or doubling the Gaussian changes the value at 300 K by 11%.", "In this cell, halving or doubling the Gaussian changes the value at 100 K by 19%."]}}, "dielectric_response": {"method": "Perturbation theory in r²SCAN+rVV10 by our DFT code, on a shifted 2×2×2 mesh, with the ions' part from the harmonic modes at Γ. One soft mode can dominate that part in a cell.", "known_error": "These weren't checked against measurements, and defect levels in a quenched cell's gap can inflate them. In 16 cells the electronic constant was a median 7% above that of a method in VASP, and the static one 11%.", "electronic_dielectric_constant": 14.6, "static_dielectric_constant": 16.5, "mean_born_charges_e": {"C": -3.04, "H": -0.66, "N": -3.49, "Si": 0.56}}, "run_times": ["r²SCAN+rVV10 relaxation, perturbation theory with a field and Allen–Feldman sums in our DFT code (105 atoms): 1,695 s on 16 vCPUs (AMD EPYC)."]}